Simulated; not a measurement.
{"material": "amorphous Si₂₀As₉Te₇₁", "family": "selector and phase-change alloys", "design": {"base": "Te", "second": "Si", "second_percent": 20, "third": "As", "third_percent": 9, "fourth": null, "fourth_percent": 0}, "nominal_atomic_percent": {"As": 9.0, "Si": 20.0, "Te": 71.0}, "method": "One cell of this glass, which learned potentials quenched from the melt and DFT then relaxed. One cell's values scatter about the glass's. The melts were cooled under a load, which was chosen to bring six trial glasses near their measured densities. So fast a quench leaves more disorder than a real glass has, and the composition may really crystallise or unmix. VASP then calculated the cells in r²SCAN+rVV10 at one k-point, without spin. A cell counts as relaxed if no force is over 0.15 eV/Å. A learned potential proposes how the ions follow a strain or a field, and directions in which it slides are pinned. That can leave one cell's modulus a fifth too high. The moduli are Voigt's averages, an upper bound. Neighbours are counted within 0.4 Å of the sum of their covalent radii but not across four-membered rings, and their means are over the atoms. The mean bond length averages each kind of bond's median. The formation energy is from the elements' crystals and molecules, whose runs had their own cutoff and k-meshes, with no correction. The electrons' responses are plain r²SCAN's. The spectrum is of independent electrons on a finer mesh, with the empty bands raised by HSE06's shift. Tauc's line is fitted where α is 100,000 to 400,000 per cm. The index is at 1550 nm, from that spectrum alone. The index leaves out the defects' absorption, below the Tauc gap or under 0.25 eV in r²SCAN. A nearly gapless cell's index can be a fifth from the others'.", "check_against_measurements": {"summary": "Against measurements on chalcogenide films and glasses, this method's mean error, and its root-mean-square error in a change, were: density 3% low and 4% (32 cases, and 1 with no value); Young's modulus 14% low and 20% (32 cases); index 7% high and 11% (18 cases); dielectric constant κ 4% high and 24% (8 cases, and 2 with no value); Tauc gap 22% low and 29% (27 cases). Over amorphous materials of all sorts, they were 1% high and 2% for 50 bond lengths, and 1% high and 13% for 53 coordination numbers. Between like materials the Tauc gap did no better than predicting no change. There were too few cases to judge dielectric constant κ. No formation energy or thermal conductivity was compared.", "properties": {"density": {"bar": "met", "least_change_taken_as_resolved": "10%"}, "Young's modulus": {"bar": "missed, with an error in a change of 20%, against a bar of 13% and 44% for predicting no change", "least_change_taken_as_resolved": "22%"}, "refractive index": {"bar": "missed, with an error in a change of 11%, against a bar of 3.5% and 22% for predicting no change", "least_change_taken_as_resolved": "13%"}, "mean bond length": {"bar": "missed, with an error in a change of 2.7% among films, against a bar of 2% and 22% for predicting no change", "least_change_taken_as_resolved": "4%"}, "mean coordination number": {"bar": "missed, with an error in a change of 13% (15% among films), against a bar of 10% and 69% for predicting no change", "least_change_taken_as_resolved": "17%"}}, "failed": {"Tauc gap, between like materials": "an error in a change of 29%, against a bar of 9% and 24% for predicting no change"}}, "atoms_in_the_cell": {"As": 8, "Si": 20, "Te": 70}, "density_g_per_cm3": 4.783, "youngs_modulus_gpa": 17.291, "mean_coordination": 2.531, "mean_bond_length_angstrom": 2.611, "formation_energy_ev_per_atom": 0.056, "bulk_modulus_gpa": 13.408, "shear_modulus_gpa": 6.727, "failures": [], "structure_from_the_learned_potential": {"cubic_cell_side_angstrom": 15.064, "positions_angstrom": {"As": [[1.965, 12.126, 3.713], [5.354, 6.055, 1.63], [14.892, 9.581, 13.962], [3.224, 8.341, 9.459], [10.272, 0.552, 5.889], [9.882, 9.384, 5.085], [3.501, 8.407, 12.38], [9.864, 0.283, 14.449]], "Si": [[13.33, 6.066, 5.565], [12.494, 14.48, 12.084], [8.015, 14.251, 0.341], [11.777, 7.94, 12.831], [7.365, 7.023, 2.586], [0.685, 14.065, 3.167], [10.684, 0.218, 10.829], [13.511, 13.402, 3.003], [1.608, 7.064, 6.887], [12.772, 1.556, 4.252], [10.2, 6.2, 0.074], [3.999, 6.639, 3.466], [0.284, 0.733, 11.645], [2.78, 10.661, 11.918], [1.668, 5.033, 5.715], [6.157, 12.738, 2.983], [10.81, 8.66, 7.159], [8.674, 7.839, 14.466], [9.357, 1.548, 7.869], [3.149, 2.124, 11.299]], "Te": [[4.754, 12.117, 11.472], [9.419, 5.543, 2.368], [11.068, 2.37, 9.532], [2.43, 0.071, 8.428], [14.265, 13.928, 10.352], [3.225, 3.259, 6.382], [5.751, 0.326, 0.034], [6.479, 3.786, 10.844], [7.546, 1.464, 4.986], [2.549, 0.046, 12.581], [9.697, 9.372, 12.775], [11.495, 12.544, 13.288], [13.609, 1.255, 13.397], [1.673, 3.693, 14.536], [5.789, 14.605, 6.128], [5.654, 9.799, 10.274], [4.456, 14.49, 3.693], [6.281, 10.731, 4.573], [1.088, 12.04, 6.217], [8.018, 9.174, 1.458], [11.144, 6.178, 6.872], [6.699, 2.979, 14.984], [0.497, 10.288, 2.492], [7.335, 7.249, 5.069], [12.722, 12.237, 5.112], [1.316, 7.478, 13.608], [1.737, 5.572, 3.203], [3.614, 8.593, 6.837], [12.443, 7.357, 0.136], [7.606, 12.038, 14.297], [11.879, 11.079, 10.535], [5.149, 8.765, 14.421], [8.55, 6.444, 9.751], [2.681, 2.028, 1.372], [10.856, 2.986, 4.879], [5.784, 5.908, 9.194], [9.288, 2.43, 0.876], [4.015, 3.951, 12.835], [5.217, 5.279, 5.375], [11.972, 9.893, 3.669], [7.831, 14.813, 8.865], [8.484, 13.74, 2.78], [0.929, 2.77, 10.281], [3.657, 9.094, 3.457], [14.567, 4.219, 6.765], [13.034, 0.198, 6.346], [1.428, 14.653, 0.824], [8.724, 11.607, 5.856], [13.65, 11.818, 1.08], [4.769, 1.626, 9.429], [8.554, 0.546, 12.185], [1.321, 11.693, 13.647], [12.806, 9.921, 8.035], [12.009, 0.187, 2.251], [12.936, 5.278, 3.202], [5.205, 12.154, 0.661], [1.227, 6.375, 9.23], [10.321, 13.441, 9.067], [14.765, 2.829, 3.406], [8.772, 8.961, 8.63], [13.71, 9.065, 11.577], [11.483, 5.877, 11.415], [6.704, 6.693, 13.407], [1.244, 0.747, 4.828], [5.832, 3.784, 2.839], [7.746, 3.319, 7.08], [14.734, 8.185, 5.648], [3.48, 12.714, 7.531], [10.237, 4.274, 13.482], [1.479, 10.315, 9.819]]}}, "structure_relaxed_by_dft": {"cubic_cell_side_angstrom": 15.188, "positions_angstrom": {"As": [[1.956, 12.302, 4.003], [5.446, 6.077, 1.599], [14.857, 9.844, 14.027], [3.37, 7.754, 9.506], [10.359, 0.555, 5.953], [9.958, 9.514, 5.139], [3.277, 8.069, 12.78], [9.943, 0.249, 14.563]], "Si": [[13.364, 6.238, 5.345], [12.644, 14.676, 12.215], [8.041, 14.375, 0.326], [11.772, 8.132, 12.976], [7.409, 7.128, 2.527], [0.734, 14.244, 3.31], [10.835, 0.33, 10.976], [13.703, 13.56, 3.052], [1.423, 7.236, 6.636], [12.822, 1.551, 4.353], [10.257, 6.343, 0.082], [4.045, 6.761, 3.401], [0.376, 0.763, 11.813], [2.731, 10.257, 11.953], [1.805, 5.153, 5.647], [6.222, 12.869, 3.013], [10.98, 8.805, 7.184], [8.711, 7.966, 14.588], [9.454, 1.581, 7.934], [3.286, 2.169, 11.466]], "Te": [[4.749, 11.489, 11.144], [9.487, 5.676, 2.38], [11.136, 2.469, 9.615], [2.44, 0.225, 8.501], [14.408, 14.166, 10.45], [3.256, 3.5, 6.756], [5.803, 0.383, 0.085], [6.664, 3.795, 10.93], [7.525, 1.45, 5.031], [2.674, 15.177, 12.588], [9.694, 9.542, 12.894], [11.619, 12.677, 13.322], [13.859, 1.197, 13.623], [1.804, 3.664, 14.702], [5.865, 14.72, 6.226], [5.621, 8.883, 10.389], [4.535, 14.629, 3.797], [6.384, 10.906, 4.647], [0.776, 12.205, 6.442], [8.001, 9.327, 1.419], [11.296, 6.32, 6.806], [6.854, 2.984, 15.116], [0.924, 10.578, 2.347], [7.404, 7.425, 5.043], [12.793, 12.358, 5.112], [1.085, 7.657, 14.171], [1.876, 5.51, 3.121], [3.605, 8.478, 6.95], [12.456, 7.607, 0.166], [7.514, 12.178, 14.375], [11.892, 11.33, 10.611], [5.108, 8.749, 14.539], [8.926, 6.471, 9.922], [2.772, 2.051, 1.511], [10.871, 2.99, 4.903], [6.138, 5.92, 9.189], [9.445, 2.456, 0.841], [4.137, 3.925, 13.097], [5.286, 5.499, 5.344], [11.924, 10.159, 3.558], [7.974, 14.931, 8.953], [8.567, 13.813, 2.752], [1.017, 2.878, 10.572], [3.7, 9.201, 3.573], [14.723, 4.403, 6.645], [13.09, 0.268, 6.48], [1.627, 14.752, 0.983], [8.786, 11.714, 5.95], [13.908, 11.989, 1.128], [4.955, 1.812, 9.59], [8.662, 0.556, 12.281], [1.361, 11.711, 13.459], [12.905, 10.13, 8.059], [12.163, 0.216, 2.301], [12.987, 5.177, 3.109], [5.198, 12.245, 0.725], [0.259, 6.373, 8.71], [10.51, 13.683, 9.183], [14.859, 2.89, 3.698], [8.949, 8.971, 8.696], [13.662, 9.251, 11.651], [11.645, 6.02, 11.597], [6.789, 6.786, 13.476], [1.292, 0.766, 5.043], [5.949, 3.88, 2.952], [7.786, 3.296, 7.122], [14.792, 8.33, 5.22], [3.226, 12.93, 7.664], [10.401, 4.352, 13.68], [1.486, 9.597, 9.868]]}}, "run_times": ["melt and quench on a learned NEP in LAMMPS, and an anneal on PET-MAD-S 1.6, 6 runs (98 to 102 atoms): 982 to 1,037 s each on 4 vCPUs (AMD EPYC).", "r²SCAN+rVV10 relaxation in VASP, 6 runs (98 to 102 atoms): 871 to 1,748 s each on 16 vCPUs (AMD EPYC, Intel Xeon).", "r²SCAN response to a field in VASP, with no result, 3 runs: 92 to 9,125 s each on 16 vCPUs (AMD EPYC).", "r²SCAN+rVV10 elastic constants in VASP, 6 runs (98 to 102 atoms): 1,036 to 1,328 s each on 16 vCPUs (AMD EPYC, Intel Xeon).", "HSE06 levels in VASP, 4 runs (98 to 102 atoms): 173 to 247 s each on 16 vCPUs (AMD EPYC).", "r²SCAN optical spectrum in VASP, 4 runs (98 to 102 atoms): 459 to 802 s each on 16 vCPUs (AMD EPYC, Intel Xeon).", "r²SCAN response to a field in VASP (102 atoms): 4,914 s on 16 vCPUs (AMD EPYC)."]}